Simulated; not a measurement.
{"formula": "Ca3Au2Sb", "space_group": "P-3m1", "property": "relaxed structure and formation energy", "method": {"name": "r²SCAN", "program": "our DFT code", "known_error": "On alloys and other crystals with few anions or none in our tests, it missed measured formation enthalpies by 0.05 eV per atom and volumes by 1.5% on average. Its competing phases and elements may have used any of our builds. Put on one zero, their energies agreed within 0.13 meV per atom in nine of ten, but about one magnetic run in fifty ended in another state."}, "notes": ["A learned potential took the relaxation's first steps, and DFT finished it. No distortion of lower symmetry was looked for, except any that an order of spins or orbitals brings, so the crystal may be unstable against one.", "The values with spin–orbit coupling rest on a further run, with no atom moved. All the others leave it out. In our tests on six compounds, our DFT code and VASP differed by 0.01 eV per atom on average in the coupling's effect on the formation energy.", "The hull is built from a list of measured and predicted phases of these elements, in the same method. Most of those were relaxed by a learned potential and then loosely by DFT, which in a few left the potential's cell as it was.", "In our tests the cohesive energies of 22 transition metals missed by 0.4 eV per atom on average, and a compound carries its elements' errors in proportion.", "The states at the Fermi level are averaged over about 0.1 eV.", "A label such as Ca1 counts that element's sites, in the structure's order.", "The formation energy is relative to fcc Ca, fcc Au and rhombohedral Sb.", "Our list of phases has no other structure of this formula, so none was compared."], "values": {"formation_energy_eV_per_atom": -0.944, "energy_above_hull_meV_per_atom": 57, "cohesive_energy_eV_per_atom": 3.55, "band_gap_eV": 0.0, "states_at_fermi_level_per_eV_per_atom": 0.26, "unenhanced_sommerfeld_coefficient_mJ_per_K2_per_mol_of_atoms": 0.62, "density_g_per_cm3": 6.87, "volume_Å3_per_atom": 25.62, "magnetic_order": "none", "formation_energy_with_spin_orbit_eV_per_atom": -0.934, "band_gap_with_spin_orbit_eV": 0.0, "states_at_fermi_level_with_spin_orbit_per_eV_per_atom": 0.31, "dimensions_of_bonding": 3, "is_polar": false, "nearest_neighbours_Å": {"Ca–Au": 2.96, "Ca–Sb": 3.2}, "neighbours": {"Ca1": "3 Sb at 3.20 Å, 5 Au (1 at 3.26, 3 at 3.28 and 1 at 3.44 Å) and 6 Ca (3 at 3.67 and 3 at 3.80 Å)", "Ca2": "7 Au (1 at 2.96, 3 at 3.07 and 3 at 3.17 Å), 1 Sb at 3.35 Å and 6 Ca (3 at 3.67 and 3 at 3.70 Å)", "Ca3": "4 Au (3 at 3.16 and 1 at 3.77 Å), 4 Sb (3 at 3.20 and 1 at 3.32 Å) and 6 Ca (3 at 3.66 and 3 at 3.80 Å)", "Au1": "8 Ca (6 at 3.17 and 2 at 3.26 Å) and 6 Au at 3.51 Å", "Au2": "8 Ca (6 at 3.16 and 2 at 3.44 Å)", "Au3": "8 Ca (7 at 2.96 to 3.28 and 1 at 3.77 Å) and 3 Au at 3.51 Å", "Sb": "8 Ca (6 at 3.20, 1 at 3.32 and 1 at 3.35 Å)"}, "shortest_distances_of_other_pairs_Å": {"Au–Sb": 3.73}, "lowest_mixture_of_other_formulas": [{"formula": "Ca5AuSb3", "space_group": "Cmc2_1", "share_of_atoms": 0.5, "formation_energy_eV_per_atom": -1.172, "structure_is_from": "our own calculations"}, {"formula": "Ca7Au10", "space_group": "Cmce", "share_of_atoms": 0.315, "formation_energy_eV_per_atom": -0.817, "structure_is_by_analogy": true}, {"formula": "CaAu", "space_group": "P2_1/m", "share_of_atoms": 0.185, "formation_energy_eV_per_atom": -0.853, "structure_is_by_analogy": true}], "energy_above_that_mixture_meV_per_atom": 57}, "structure": {"cell": {"a": 5.145, "c": 13.41}, "sites": [["Ca", "2c", 0, 0, 0.2432], ["Ca", "2d", "1/3", "2/3", 0.082], ["Ca", "2d", "1/3", "2/3", 0.5798], ["Au", "1a", 0, 0, 0], ["Au", "1b", 0, 0, 0.5], ["Au", "2d", "1/3", "2/3", 0.8612], ["Sb", "2d", "1/3", "2/3", 0.3321]], "relaxed_in": "r²SCAN", "before_relaxation": {"source": "a calculated one from the Alexandria database", "space_group": "P-3m1", "cell": {"a": 5.203, "c": 13.287}, "sites": [["Ca", "2c", 0, 0, 0.2442], ["Ca", "2d", "1/3", "2/3", 0.0812], ["Ca", "2d", "1/3", "2/3", 0.5813], ["Au", "1a", 0, 0, 0], ["Au", "1b", 0, 0, 0.5], ["Au", "2d", "1/3", "2/3", 0.8532], ["Sb", "2d", "1/3", "2/3", 0.332]]}}, "notes_on_the_results": {"notes": ["No lower state came from starting with parallel spins.", "Its electrons could fill whole bands, but these overlap the next by at least 0.71 eV."]}, "run_times": {"relaxation_and_ground_state": ["The learned potential PET-MAD, first guess at the structure, which DFT may not use (12 atoms): 23 s on 4 vCPUs (AMD EPYC).", "Our DFT code, r²SCAN single point, 4 runs (12 atoms): from 12 s (144 k-points, light settings) to 22 s (144 k-points, spin-polarised, light settings) on 4 vCPUs (AMD EPYC), summing to 66 s.", "Our DFT code, r²SCAN single point (12 atoms, 400 k-points): 9 s on 16 vCPUs (AMD EPYC).", "Our DFT code, r²SCAN relaxation (12 atoms, 144 k-points, 6 steps): 14 s on 16 vCPUs (AMD EPYC).", "Our DFT code, r²SCAN single point with band energies (12 atoms, 144 k-points, bands at 122 k-points): 17 s on 16 vCPUs (AMD EPYC).", "Our DFT code, r²SCAN single point with density of states (12 atoms, 72 k-points, 576-point k-mesh for the density of states): 13 s on 16 vCPUs (AMD EPYC).", "Our DFT code, r²SCAN+SOC single point with density of states (12 atoms, 72 k-points, 576-point k-mesh for the density of states): 23 s on 16 vCPUs (AMD EPYC).", "Together these used 26 vCPU-minutes."]}}